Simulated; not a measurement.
{"formula": "Ba3La2MoO9", "space_group": "P-3m1", "property": "relaxed structure and formation energy", "method": {"name": "r²SCAN", "program": "dft", "known_error": "On oxides and halides in our tests, it missed measured formation enthalpies by 0.07 eV per atom and volumes by 1% on average. Its competing phases and elements may have used any of our builds. Put on one zero, their energies agreed within 0.13 meV per atom in nine of ten, but about one magnetic run in fifty ended in another state."}, "notes": ["A learned potential took the relaxation's first steps, and DFT finished it. No distortion of lower symmetry was looked for, except any that an order of spins or orbitals brings, so the crystal may be unstable against one.", "The hull is built from a list of measured and predicted phases of these elements, in the same method. Most of those were relaxed by a learned potential and then loosely by DFT, which in a few left the potential's cell as it was.", "In our tests the cohesive energies of 22 transition metals missed by 0.4 eV per atom on average, and a compound carries its elements' errors in proportion.", "A label such as Ba1 counts that element's sites, in the structure's order.", "The formation energy is relative to bcc Ba, double hcp La, bcc Mo and O₂ molecules.", "Our list of phases has no other structure of this formula, so none was compared.", "The gap in r²SCAN is typically 20 to 30% too narrow, by our tests."], "structure": {"cell": {"a": 6.303, "c": 7.527}, "sites": [["Ba", "1a", 0, 0, 0], ["Ba", "2d", "1/3", "2/3", 0.2968], ["La", "2d", "1/3", "2/3", 0.8124], ["Mo", "1b", 0, 0, 0.5], ["O", "3e", 0.5, 0, 0], ["O", "6i", 0.1433, 0.8567, 0.6482]], "relaxed_in": "r²SCAN", "before_relaxation": {"source": "a guess, made by putting other elements into another crystal's structure, and relaxing or resizing it with learned potentials", "space_group": "P-3m1", "cell": {"a": 6.257, "c": 7.584}, "sites": [["Ba", "1a", 0, 0, 0], ["Ba", "2d", "1/3", "2/3", 0.3122], ["La", "2d", "1/3", "2/3", 0.8174], ["Mo", "1b", 0, 0, 0.5], ["O", "3e", 0.5, 0, 0], ["O", "6i", 0.1449, 0.8551, 0.6458]]}}, "values": {"formation_energy_eV_per_atom": -3.014, "energy_above_hull_meV_per_atom": 94, "cohesive_energy_eV_per_atom": 6.03, "band_gap_eV": 2.41, "gap_is_direct": false, "least_direct_gap_eV": 2.44, "density_g_per_cm3": 5.96, "volume_Å3_per_atom": 17.26, "magnetic_order": "none", "dimensions_of_bonding": 3, "is_polar": false, "nearest_neighbours_Å": {"Mo–O": 1.92, "La–O": 2.3, "Ba–O": 2.88}, "neighbours": {"Ba1": "12 O (6 at 3.08 and 6 at 3.15 Å) [BaO₁₂ cuboctahedron]", "Ba2": "12 O (3 at 2.88, 6 at 3.19 and 3 at 3.36 Å) [BaO₁₂ cuboctahedron]", "La": "6 O (3 at 2.30 and 3 at 2.41 Å) [LaO₆ octahedron, angles 86 to 96°]", "Mo": "6 O at 1.92 Å [MoO₆ octahedron]", "O1": "2 La at 2.30 Å (180° apart) and 4 Ba (2 at 2.88 and 2 at 3.15 Å)", "O2": "1 Mo at 1.92 Å, 1 La at 2.41 Å and 4 Ba (1 at 3.08, 2 at 3.19 and 1 at 3.36 Å)"}, "shortest_distances_of_other_pairs_Å": {"Ba–La": 3.65, "Ba–Mo": 3.76}, "lowest_mixture_of_other_formulas": [{"formula": "Ba2MoO5", "space_group": "Pna2_1", "share_of_atoms": 0.533, "formation_energy_eV_per_atom": -2.823, "structure_is_by_analogy": true}, {"formula": "BaLa2O4", "space_group": "Pnma", "share_of_atoms": 0.467, "formation_energy_eV_per_atom": -3.432, "structure_is_from": "the Materials Project"}], "energy_above_that_mixture_meV_per_atom": 94}, "notes_on_the_results": {"notes": ["Through its 12 O, Ba1 shares faces with 6 Ba, 6 La and 2 Mo, and corners with 12 Ba. Through its 12 O, Ba2 shares faces with 6 Ba, 5 La and 3 Mo, and corners with 12 Ba. Through its 6 O, La shares faces with 8 Ba, and corners with 3 La (La–O–La 180°) and 3 Mo. Through its 6 O, Mo shares faces with 8 Ba, and corners with 6 La.", "No moments survive from a start with parallel spins.", "The band gap is indirect, from a point near k = (0.01, 0.26, 0.38) to L. At their nearest, the two edges' k-points lie 0.29 Å⁻¹ apart. The least direct gap lies at Γ. Here k is in the reciprocal axes of the conventional cell."]}, "run_times": {"relaxation_and_ground_state": ["The learned potential PET-MAD, first guess at the structure, which DFT may not use (15 atoms): 9 s on 4 vCPUs (AMD EPYC).", "r²SCAN single point, 2 runs (15 atoms): 15 s (36 k-points, spin-polarised) and 19 s (144 k-points) on 4 vCPUs (AMD EPYC).", "r²SCAN relaxation (15 atoms, 36 k-points, 7 steps): 20 s on 4 vCPUs (AMD EPYC).", "r²SCAN single point with band energies, 4 runs (15 atoms, 36 k-points): from 12 s (bands at 19 k-points) to 19 s (bands at 39 k-points) on 4 vCPUs (AMD EPYC), summing to 63 s.", "Together these used 8.4 vCPU-minutes."]}}